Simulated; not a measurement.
{"formula": "FeAlO2Cl2", "space_group": "Pmm2", "property": "band gap", "method": {"name": "HSE06, without phonons or spin–orbit coupling", "program": "dft", "known_error": "In our tests on 44 magnetic insulators of 3d metals, HSE06 missed the measured gap, mostly an edge of absorption, by 0.7 eV on average, and was usually too wide."}, "notes": ["Whether the gap is direct is judged in the zone of the magnetic cell, which is twice as large as the crystal's primitive cell and folds its bands.", "Excitations within a partly filled d shell can absorb light far below this gap.", "The remaining notes are on the crystal's structure and ground state.", "r²SCAN+U+rVV10 can choose the wrong magnetic order, or give one to a crystal that really has none."], "values": {"band_gap_eV": 2.94, "gap_type": "direct", "least_direct_gap_eV": 2.94, "sizes_of_the_largest_moments_within_atomic_spheres_μB": {"Fe": 3.91, "Cl": 0.19, "O": 0.18}}, "structure": {"cell": {"a": 3.21, "b": 3.688, "c": 7.879}, "sites": [["Fe", "1a", 0, 0, 0], ["Al", "1d", 0.5, 0.5, 0.2228], ["O", "1b", 0, 0.5, 0.0748], ["O", "1c", 0.5, 0, 0.1713], ["Cl", "1b", 0, 0.5, 0.4344], ["Cl", "1c", 0.5, 0, 0.7807]], "relaxed_in": "r²SCAN+U+rVV10 (U = 2.5 eV on Fe)", "starting_structure": "a calculated one from the Open Quantum Materials Database"}, "ground_state": {"method": "r²SCAN+U+rVV10", "program": "dft", "energy_above_hull_meV_per_atom": 90, "band_gap_eV": 2.15, "magnetic_order": "antiferromagnetic"}, "run_times": {"this_property": ["HSE06 single point with band energies (12 atoms, 63 k-points, bands at 10 k-points, spin-polarised): 66 s on 16 vCPUs (Intel Xeon)."]}}